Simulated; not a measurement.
{"series": "XPS lines: the dangling bond left at site 104 in a stack of HfO₂/SiO₂ on Si(001), and in stacks of the same bonding, by the channel's share of Ge", "what_changes": "the channel's share of Ge. The atom with the hole differs too, as each member says", "about": "These values are gathered from the members' own records, and the series may have further members that aren't given here. A pair of members is compared in the methods that have both. The methods disagree on it if two put it in opposite orders, each by more than any stated margin, and it's otherwise too close to tell if one is within that margin. Signs are counted likewise. A percentage is null where the mean size is within the margin. Agreement between methods doesn't show that they're right.", "quantities": [{"quantity": "the change that the defect makes in an atom's O 1s binding energy, in eV, with the defect in charge −1", "methods_and_checks": [{"for": ["0%: a dangling bond on Si, backed by three Si (built at H104), 0.2 Å into the Si from interface 1: O103, 3.4 Å from the defect's centre, with bonds to two Si"], "about": "XPS binding energies by ΔSCF in VASP 6.6.1, with plane waves to 420 eV and PAW potentials, in the screened hybrid HSE06, the meta-GGA r²SCAN and the GGA PBEsol, each self-consistent. A binding energy is the total energy with one core electron taken from one atom, less the ground state's, with the atoms held. The valence electrons relax about the hole. The hole is spherical and has no spin, and the other core electrons are frozen, so there are no multiplets, spin–orbit splittings, satellites or widths. The structures were relaxed beforehand in our DFT code's HSE06. The runs have the one k-point (¼, ¼, ¼). The electron leaves the cell, and the hole's periodic images are removed by this study's own solution of Komsa and Pasquarello's model, with the layers' calculated optical permittivities. That leaves a lone hole at its nearest interface, with the thick layer on each side going on for ever, and with any layer of under 8.5 Å between them as it is. No layer has free carriers. The defect has the lowest form that a search found near its site, from starts that were built by rule or proposed by learned potentials. It's named as it was built, and its bonds show what it became. Only a few of the added and near atoms have a hole. Most near ones were picked for a bond to an added atom or for the largest change of their potential in our DFT code, so they aren't typical. Each charge has the spin that a search for lower electronic states found in our DFT code, and keeps it with the hole. Of the charges that stayed at the defect, those given are up to three that HSE06 has lowest as the Fermi level crosses the gap of Si, with the one at its top, and the neutral one of a bare O vacancy. None under −4 was tried, and those over +4 only for some impurities and added protons. The defect's own images are removed by that model too, with static permittivities, and its cell is lined up with the clean stack at the far atoms. Each binding energy is calculated as a difference from the same line in a gas, and put on an absolute scale by the measured O 1s at 539.9 eV in H₂O (as given in Huang, J. Chem. Theory Comput., 20, 7990, 2024). A shift uses no measured value. The valence edge of Si is its bulk's, at the layer's middle in the clean stack, in each functional's own bands, and a crystal's includes spin–orbit coupling. Its distance from this cell's last filled level is our DFT code's, with r²SCAN's for PBEsol. A measurement from the Fermi level is higher by that level's height over the edge. Against measurements, this study's HSE06 values (r²SCAN's at metals) were off on average by 0.32 eV (28.4%) in 55 shifts of atoms at interfaces or defects (with the right sign in 50 of the 51 of 0.3 eV or more), 0.33 eV (12.1%) in 16 shifts between layers (with the right sign in 16 of the 16 of 0.3 eV or more) and 0.42 eV (42% of a typical shift of 1 eV) in 38 lines counted from another element's or from a metal's Fermi level. Our marks are 25% with nine right signs in ten for each of the first two groups, and 0.5 eV for the third. By those, the first misses. Without GeO₂'s values, whose miss led us to change Ge's PAW file, the first group was 0.29 eV (26.6%) off, and the first misses. 49 more measured values have no calculated one. A measured peak's assignment to a bonding is itself often inferred, and some were measured on another shell, as Ga's and Ge's 3d. Of the shifts in the first two groups, O's 12 were 0.50 eV (32.1%) off. As a test of the frozen core, HSE06's shifts between gas molecules were set against all-electron ΔSCF in PySCF: O 1s was, on average over 15 shifts, 0.02 eV (1%) off. Each value is one atom's, in one small model, and atoms of one bonding differ by a few tenths of an eV in a glass. The core is frozen but for the hole."}, {"for": ["25%: a dangling bond on Si, backed by two Si and one Ge (built at H104), 0.1 Å into the Si₀.₇₅Ge₀.₂₅ from interface 1: O103, 3.4 Å from the defect's centre, with bonds to two Si"], "about": "XPS binding energies by ΔSCF in VASP 6.6.1, with plane waves to 420 eV and PAW potentials, in the screened hybrid HSE06, the meta-GGA r²SCAN and the GGA PBEsol, each self-consistent. A binding energy is the total energy with one core electron taken from one atom, less the ground state's, with the atoms held. The valence electrons relax about the hole. The hole is spherical and has no spin, and the other core electrons are frozen, so there are no multiplets, spin–orbit splittings, satellites or widths. The structures were relaxed beforehand in our DFT code's HSE06. The runs have the one k-point (¼, ¼, ¼). The electron leaves the cell, and the hole's periodic images are removed by this study's own solution of Komsa and Pasquarello's model, with the layers' calculated optical permittivities. That leaves a lone hole at its nearest interface, with the thick layer on each side going on for ever, and with any layer of under 8.5 Å between them as it is. No layer has free carriers. The defect has the lowest form that a search found near its site, from starts that were built by rule or proposed by learned potentials. It's named as it was built, and its bonds show what it became. Only a few of the added and near atoms have a hole. Most near ones were picked for a bond to an added atom or for the largest change of their potential in our DFT code, so they aren't typical. Each charge has the spin that a search for lower electronic states found in our DFT code, and keeps it with the hole. Of the charges that stayed at the defect, those given are up to three that HSE06 has lowest as the Fermi level crosses the gap of Si₀.₇₅Ge₀.₂₅, with the one at its top, and the neutral one of a bare O vacancy. None under −4 was tried, and those over +4 only for some impurities and added protons. The defect's own images are removed by that model too, with static permittivities, and its cell is lined up with the clean stack at the far atoms. Each binding energy is calculated as a difference from the same line in a gas, and put on an absolute scale by the measured O 1s at 539.9 eV in H₂O (as given in Huang, J. Chem. Theory Comput., 20, 7990, 2024). A shift uses no measured value. The valence edge of Si₀.₇₅Ge₀.₂₅ is its bulk's, at the layer's middle in the clean stack, in each functional's own bands, and a crystal's includes spin–orbit coupling. Its distance from this cell's last filled level is our DFT code's, with r²SCAN's for PBEsol. A measurement from the Fermi level is higher by that level's height over the edge. Against measurements, this study's HSE06 values (r²SCAN's at metals) were off on average by 0.32 eV (28.4%) in 55 shifts of atoms at interfaces or defects (with the right sign in 50 of the 51 of 0.3 eV or more), 0.33 eV (12.1%) in 16 shifts between layers (with the right sign in 16 of the 16 of 0.3 eV or more) and 0.42 eV (42% of a typical shift of 1 eV) in 38 lines counted from another element's or from a metal's Fermi level. Our marks are 25% with nine right signs in ten for each of the first two groups, and 0.5 eV for the third. By those, the first misses. Without GeO₂'s values, whose miss led us to change Ge's PAW file, the first group was 0.29 eV (26.6%) off, and the first misses. 49 more measured values have no calculated one. A measured peak's assignment to a bonding is itself often inferred, and some were measured on another shell, as Ga's and Ge's 3d. Of the shifts in the first two groups, O's 12 were 0.50 eV (32.1%) off. As a test of the frozen core, HSE06's shifts between gas molecules were set against all-electron ΔSCF in PySCF: O 1s was, on average over 15 shifts, 0.02 eV (1%) off. Each value is one atom's, in one small model, and atoms of one bonding differ by a few tenths of an eV in a glass. The core is frozen but for the hole."}, {"for": ["50%: a dangling bond on Si, backed by two Si and one Ge (built at H104), 0.2 Å into the Si₀.₅Ge₀.₅ from interface 1: O103, 3.4 Å from the defect's centre, with bonds to two Si"], "about": "XPS binding energies by ΔSCF in VASP 6.6.1, with plane waves to 420 eV and PAW potentials, in the screened hybrid HSE06, the meta-GGA r²SCAN and the GGA PBEsol, each self-consistent. A binding energy is the total energy with one core electron taken from one atom, less the ground state's, with the atoms held. The valence electrons relax about the hole. The hole is spherical and has no spin, and the other core electrons are frozen, so there are no multiplets, spin–orbit splittings, satellites or widths. The structures were relaxed beforehand in our DFT code's HSE06. The runs have the one k-point (¼, ¼, ¼). The electron leaves the cell, and the hole's periodic images are removed by this study's own solution of Komsa and Pasquarello's model, with the layers' calculated optical permittivities. That leaves a lone hole at its nearest interface, with the thick layer on each side going on for ever, and with any layer of under 8.5 Å between them as it is. No layer has free carriers. The defect has the lowest form that a search found near its site, from starts that were built by rule or proposed by learned potentials. It's named as it was built, and its bonds show what it became. Only a few of the added and near atoms have a hole. Most near ones were picked for a bond to an added atom or for the largest change of their potential in our DFT code, so they aren't typical. Each charge has the spin that a search for lower electronic states found in our DFT code, and keeps it with the hole. Of the charges that stayed at the defect, those given are up to three that HSE06 has lowest as the Fermi level crosses the gap of Si₀.₅Ge₀.₅, with the one at its top, and the neutral one of a bare O vacancy. None under −4 was tried, and those over +4 only for some impurities and added protons. The defect's own images are removed by that model too, with static permittivities, and its cell is lined up with the clean stack at the far atoms. Each binding energy is calculated as a difference from the same line in a gas, and put on an absolute scale by the measured O 1s at 539.9 eV in H₂O (as given in Huang, J. Chem. Theory Comput., 20, 7990, 2024). A shift uses no measured value. The valence edge of Si₀.₅Ge₀.₅ is its bulk's, at the layer's middle in the clean stack, in each functional's own bands, and a crystal's includes spin–orbit coupling. Its distance from this cell's last filled level is our DFT code's, with r²SCAN's for PBEsol. A measurement from the Fermi level is higher by that level's height over the edge. Against measurements, this study's HSE06 values (r²SCAN's at metals) were off on average by 0.32 eV (28.4%) in 55 shifts of atoms at interfaces or defects (with the right sign in 50 of the 51 of 0.3 eV or more), 0.33 eV (12.1%) in 16 shifts between layers (with the right sign in 16 of the 16 of 0.3 eV or more) and 0.42 eV (42% of a typical shift of 1 eV) in 38 lines counted from another element's or from a metal's Fermi level. Our marks are 25% with nine right signs in ten for each of the first two groups, and 0.5 eV for the third. By those, the first misses. Without GeO₂'s values, whose miss led us to change Ge's PAW file, the first group was 0.29 eV (26.6%) off, and the first misses. 49 more measured values have no calculated one. A measured peak's assignment to a bonding is itself often inferred, and some were measured on another shell, as Ga's and Ge's 3d. Of the shifts in the first two groups, O's 12 were 0.50 eV (32.1%) off. As a test of the frozen core, HSE06's shifts between gas molecules were set against all-electron ΔSCF in PySCF: O 1s was, on average over 15 shifts, 0.02 eV (1%) off. Each value is one atom's, in one small model, and atoms of one bonding differ by a few tenths of an eV in a glass. The core is frozen but for the hole."}], "members": [{"member": "0%: a dangling bond on Si, backed by three Si (built at H104), 0.2 Å into the Si from interface 1: O103, 3.4 Å from the defect's centre, with bonds to two Si", "HSE06": -0.55, "r²SCAN": -0.53, "PBEsol": -0.45}, {"member": "25%: a dangling bond on Si, backed by two Si and one Ge (built at H104), 0.1 Å into the Si₀.₇₅Ge₀.₂₅ from interface 1: O103, 3.4 Å from the defect's centre, with bonds to two Si", "HSE06": -0.54, "r²SCAN": -0.51, "PBEsol": -0.43}, {"member": "50%: a dangling bond on Si, backed by two Si and one Ge (built at H104), 0.2 Å into the Si₀.₅Ge₀.₅ from interface 1: O103, 3.4 Å from the defect's centre, with bonds to two Si", "HSE06": -0.52, "r²SCAN": -0.49, "PBEsol": -0.41}], "agreement": {"margin": 0.1, "all methods": {"on_each_member's_sign": {"agree": 3, "disagree": 0}, "on_each_pair's_order": {"agree": 0, "disagree": 0, "too_close_to_tell": 3}}, "r²SCAN against HSE06": {"on_each_member's_sign": {"agree": 3, "disagree": 0}, "on_each_pair's_order": {"agree": 0, "disagree": 0, "too_close_to_tell": 3}, "mean_difference": 0.0267, "mean_absolute_difference_as_percent_of_the_mean_size": 5.0, "mean_absolute_difference_in_changes_between_members_as_percent_of_their_mean_size": null}, "PBEsol against HSE06": {"on_each_member's_sign": {"agree": 3, "disagree": 0}, "on_each_pair's_order": {"agree": 0, "disagree": 0, "too_close_to_tell": 3}, "mean_difference": 0.107, "mean_absolute_difference_as_percent_of_the_mean_size": 19.9, "mean_absolute_difference_in_changes_between_members_as_percent_of_their_mean_size": null}}}, {"quantity": "the change that the defect makes in an atom's Si 2p binding energy, in eV, with the defect in charge −1", "methods_and_checks": [{"for": ["0%: a dangling bond on Si, backed by three Si (built at H104), 0.2 Å into the Si from interface 1: Si93, 0.0 Å from the defect's centre, with bonds to three Si"], "about": "XPS binding energies by ΔSCF in VASP 6.6.1, with plane waves to 420 eV and PAW potentials, in the screened hybrid HSE06, the meta-GGA r²SCAN and the GGA PBEsol, each self-consistent. A binding energy is the total energy with one core electron taken from one atom, less the ground state's, with the atoms held. The valence electrons relax about the hole. The hole is spherical and has no spin, and the other core electrons are frozen, so there are no multiplets, spin–orbit splittings, satellites or widths. The structures were relaxed beforehand in our DFT code's HSE06. The runs have the one k-point (¼, ¼, ¼). The electron leaves the cell, and the hole's periodic images are removed by this study's own solution of Komsa and Pasquarello's model, with the layers' calculated optical permittivities. That leaves a lone hole at its nearest interface, with the thick layer on each side going on for ever, and with any layer of under 8.5 Å between them as it is. No layer has free carriers. The defect has the lowest form that a search found near its site, from starts that were built by rule or proposed by learned potentials. It's named as it was built, and its bonds show what it became. Only a few of the added and near atoms have a hole. Most near ones were picked for a bond to an added atom or for the largest change of their potential in our DFT code, so they aren't typical. Each charge has the spin that a search for lower electronic states found in our DFT code, and keeps it with the hole. Of the charges that stayed at the defect, those given are up to three that HSE06 has lowest as the Fermi level crosses the gap of Si, with the one at its top, and the neutral one of a bare O vacancy. None under −4 was tried, and those over +4 only for some impurities and added protons. The defect's own images are removed by that model too, with static permittivities, and its cell is lined up with the clean stack at the far atoms. Each binding energy is calculated as a difference from the same line in a gas, and put on an absolute scale by the measured Si 2p at 107.3 eV in SiH₄ (as given in Ozaki, arXiv:1607.05544, 2016). A shift uses no measured value. The valence edge of Si is its bulk's, at the layer's middle in the clean stack, in each functional's own bands, and a crystal's includes spin–orbit coupling. Its distance from this cell's last filled level is our DFT code's, with r²SCAN's for PBEsol. A measurement from the Fermi level is higher by that level's height over the edge. Against measurements, this study's HSE06 values (r²SCAN's at metals) were off on average by 0.32 eV (28.4%) in 55 shifts of atoms at interfaces or defects (with the right sign in 50 of the 51 of 0.3 eV or more), 0.33 eV (12.1%) in 16 shifts between layers (with the right sign in 16 of the 16 of 0.3 eV or more) and 0.42 eV (42% of a typical shift of 1 eV) in 38 lines counted from another element's or from a metal's Fermi level. Our marks are 25% with nine right signs in ten for each of the first two groups, and 0.5 eV for the third. By those, the first misses. Without GeO₂'s values, whose miss led us to change Ge's PAW file, the first group was 0.29 eV (26.6%) off, and the first misses. 49 more measured values have no calculated one. A measured peak's assignment to a bonding is itself often inferred, and some were measured on another shell, as Ga's and Ge's 3d. Of the shifts in the first two groups, Si's 36 were 0.20 eV (10.8%) off. As a test of the frozen core, HSE06's shifts between gas molecules were set against all-electron ΔSCF in PySCF: Si 2p was, on average over 5 shifts, 0.26 eV (12%) too large. Each value is one atom's, in one small model, and atoms of one bonding differ by a few tenths of an eV in a glass. The core is frozen but for the hole."}, {"for": ["25%: a dangling bond on Si, backed by two Si and one Ge (built at H104), 0.1 Å into the Si₀.₇₅Ge₀.₂₅ from interface 1: Si93, 0.0 Å from the defect's centre, with bonds to two Si and one Ge"], "about": "XPS binding energies by ΔSCF in VASP 6.6.1, with plane waves to 420 eV and PAW potentials, in the screened hybrid HSE06, the meta-GGA r²SCAN and the GGA PBEsol, each self-consistent. A binding energy is the total energy with one core electron taken from one atom, less the ground state's, with the atoms held. The valence electrons relax about the hole. The hole is spherical and has no spin, and the other core electrons are frozen, so there are no multiplets, spin–orbit splittings, satellites or widths. The structures were relaxed beforehand in our DFT code's HSE06. The runs have the one k-point (¼, ¼, ¼). The electron leaves the cell, and the hole's periodic images are removed by this study's own solution of Komsa and Pasquarello's model, with the layers' calculated optical permittivities. That leaves a lone hole at its nearest interface, with the thick layer on each side going on for ever, and with any layer of under 8.5 Å between them as it is. No layer has free carriers. The defect has the lowest form that a search found near its site, from starts that were built by rule or proposed by learned potentials. It's named as it was built, and its bonds show what it became. Only a few of the added and near atoms have a hole. Most near ones were picked for a bond to an added atom or for the largest change of their potential in our DFT code, so they aren't typical. Each charge has the spin that a search for lower electronic states found in our DFT code, and keeps it with the hole. Of the charges that stayed at the defect, those given are up to three that HSE06 has lowest as the Fermi level crosses the gap of Si₀.₇₅Ge₀.₂₅, with the one at its top, and the neutral one of a bare O vacancy. None under −4 was tried, and those over +4 only for some impurities and added protons. The defect's own images are removed by that model too, with static permittivities, and its cell is lined up with the clean stack at the far atoms. Each binding energy is calculated as a difference from the same line in a gas, and put on an absolute scale by the measured Si 2p at 107.3 eV in SiH₄ (as given in Ozaki, arXiv:1607.05544, 2016). A shift uses no measured value. The valence edge of Si₀.₇₅Ge₀.₂₅ is its bulk's, at the layer's middle in the clean stack, in each functional's own bands, and a crystal's includes spin–orbit coupling. Its distance from this cell's last filled level is our DFT code's, with r²SCAN's for PBEsol. A measurement from the Fermi level is higher by that level's height over the edge. Against measurements, this study's HSE06 values (r²SCAN's at metals) were off on average by 0.32 eV (28.4%) in 55 shifts of atoms at interfaces or defects (with the right sign in 50 of the 51 of 0.3 eV or more), 0.33 eV (12.1%) in 16 shifts between layers (with the right sign in 16 of the 16 of 0.3 eV or more) and 0.42 eV (42% of a typical shift of 1 eV) in 38 lines counted from another element's or from a metal's Fermi level. Our marks are 25% with nine right signs in ten for each of the first two groups, and 0.5 eV for the third. By those, the first misses. Without GeO₂'s values, whose miss led us to change Ge's PAW file, the first group was 0.29 eV (26.6%) off, and the first misses. 49 more measured values have no calculated one. A measured peak's assignment to a bonding is itself often inferred, and some were measured on another shell, as Ga's and Ge's 3d. Of the shifts in the first two groups, Si's 36 were 0.20 eV (10.8%) off. As a test of the frozen core, HSE06's shifts between gas molecules were set against all-electron ΔSCF in PySCF: Si 2p was, on average over 5 shifts, 0.26 eV (12%) too large. Each value is one atom's, in one small model, and atoms of one bonding differ by a few tenths of an eV in a glass. The core is frozen but for the hole."}, {"for": ["50%: a dangling bond on Si, backed by two Si and one Ge (built at H104), 0.2 Å into the Si₀.₅Ge₀.₅ from interface 1: Si93, 0.0 Å from the defect's centre, with bonds to two Si and one Ge"], "about": "XPS binding energies by ΔSCF in VASP 6.6.1, with plane waves to 420 eV and PAW potentials, in the screened hybrid HSE06, the meta-GGA r²SCAN and the GGA PBEsol, each self-consistent. A binding energy is the total energy with one core electron taken from one atom, less the ground state's, with the atoms held. The valence electrons relax about the hole. The hole is spherical and has no spin, and the other core electrons are frozen, so there are no multiplets, spin–orbit splittings, satellites or widths. The structures were relaxed beforehand in our DFT code's HSE06. The runs have the one k-point (¼, ¼, ¼). The electron leaves the cell, and the hole's periodic images are removed by this study's own solution of Komsa and Pasquarello's model, with the layers' calculated optical permittivities. That leaves a lone hole at its nearest interface, with the thick layer on each side going on for ever, and with any layer of under 8.5 Å between them as it is. No layer has free carriers. The defect has the lowest form that a search found near its site, from starts that were built by rule or proposed by learned potentials. It's named as it was built, and its bonds show what it became. Only a few of the added and near atoms have a hole. Most near ones were picked for a bond to an added atom or for the largest change of their potential in our DFT code, so they aren't typical. Each charge has the spin that a search for lower electronic states found in our DFT code, and keeps it with the hole. Of the charges that stayed at the defect, those given are up to three that HSE06 has lowest as the Fermi level crosses the gap of Si₀.₅Ge₀.₅, with the one at its top, and the neutral one of a bare O vacancy. None under −4 was tried, and those over +4 only for some impurities and added protons. The defect's own images are removed by that model too, with static permittivities, and its cell is lined up with the clean stack at the far atoms. Each binding energy is calculated as a difference from the same line in a gas, and put on an absolute scale by the measured Si 2p at 107.3 eV in SiH₄ (as given in Ozaki, arXiv:1607.05544, 2016). A shift uses no measured value. The valence edge of Si₀.₅Ge₀.₅ is its bulk's, at the layer's middle in the clean stack, in each functional's own bands, and a crystal's includes spin–orbit coupling. Its distance from this cell's last filled level is our DFT code's, with r²SCAN's for PBEsol. A measurement from the Fermi level is higher by that level's height over the edge. Against measurements, this study's HSE06 values (r²SCAN's at metals) were off on average by 0.32 eV (28.4%) in 55 shifts of atoms at interfaces or defects (with the right sign in 50 of the 51 of 0.3 eV or more), 0.33 eV (12.1%) in 16 shifts between layers (with the right sign in 16 of the 16 of 0.3 eV or more) and 0.42 eV (42% of a typical shift of 1 eV) in 38 lines counted from another element's or from a metal's Fermi level. Our marks are 25% with nine right signs in ten for each of the first two groups, and 0.5 eV for the third. By those, the first misses. Without GeO₂'s values, whose miss led us to change Ge's PAW file, the first group was 0.29 eV (26.6%) off, and the first misses. 49 more measured values have no calculated one. A measured peak's assignment to a bonding is itself often inferred, and some were measured on another shell, as Ga's and Ge's 3d. Of the shifts in the first two groups, Si's 36 were 0.20 eV (10.8%) off. As a test of the frozen core, HSE06's shifts between gas molecules were set against all-electron ΔSCF in PySCF: Si 2p was, on average over 5 shifts, 0.26 eV (12%) too large. Each value is one atom's, in one small model, and atoms of one bonding differ by a few tenths of an eV in a glass. The core is frozen but for the hole."}], "members": [{"member": "0%: a dangling bond on Si, backed by three Si (built at H104), 0.2 Å into the Si from interface 1: Si93, 0.0 Å from the defect's centre, with bonds to three Si", "HSE06": -1.5, "r²SCAN": -1.47, "PBEsol": -1.24}, {"member": "25%: a dangling bond on Si, backed by two Si and one Ge (built at H104), 0.1 Å into the Si₀.₇₅Ge₀.₂₅ from interface 1: Si93, 0.0 Å from the defect's centre, with bonds to two Si and one Ge", "HSE06": -1.41, "r²SCAN": -1.38, "PBEsol": -1.16}, {"member": "50%: a dangling bond on Si, backed by two Si and one Ge (built at H104), 0.2 Å into the Si₀.₅Ge₀.₅ from interface 1: Si93, 0.0 Å from the defect's centre, with bonds to two Si and one Ge", "HSE06": -1.37, "r²SCAN": -1.35, "PBEsol": -1.13}], "agreement": {"margin": 0.1, "all methods": {"on_each_member's_sign": {"agree": 3, "disagree": 0}, "on_each_pair's_order": {"agree": 1, "disagree": 0, "too_close_to_tell": 2}}, "r²SCAN against HSE06": {"on_each_member's_sign": {"agree": 3, "disagree": 0}, "on_each_pair's_order": {"agree": 1, "disagree": 0, "too_close_to_tell": 2}, "mean_difference": 0.0267, "mean_absolute_difference_as_percent_of_the_mean_size": 1.9, "mean_absolute_difference_in_changes_between_members_as_percent_of_their_mean_size": null}, "PBEsol against HSE06": {"on_each_member's_sign": {"agree": 3, "disagree": 0}, "on_each_pair's_order": {"agree": 1, "disagree": 0, "too_close_to_tell": 2}, "mean_difference": 0.25, "mean_absolute_difference_as_percent_of_the_mean_size": 17.5, "mean_absolute_difference_in_changes_between_members_as_percent_of_their_mean_size": null}}}, {"quantity": "the change that the defect makes in an atom's O 1s binding energy, in eV, with the defect in charge 0", "methods_and_checks": [{"for": ["0%: a dangling bond on Si, backed by three Si (built at H104), 0.6 Å into the Si from interface 1: O103, 3.4 Å from the defect's centre, with bonds to two Si"], "about": "XPS binding energies by ΔSCF in VASP 6.6.1, with plane waves to 420 eV and PAW potentials, in the screened hybrid HSE06, the meta-GGA r²SCAN and the GGA PBEsol, each self-consistent. A binding energy is the total energy with one core electron taken from one atom, less the ground state's, with the atoms held. The valence electrons relax about the hole. The hole is spherical and has no spin, and the other core electrons are frozen, so there are no multiplets, spin–orbit splittings, satellites or widths. The structures were relaxed beforehand in our DFT code's HSE06. The runs have the one k-point (¼, ¼, ¼). The electron leaves the cell, and the hole's periodic images are removed by this study's own solution of Komsa and Pasquarello's model, with the layers' calculated optical permittivities. That leaves a lone hole at its nearest interface, with the thick layer on each side going on for ever, and with any layer of under 8.5 Å between them as it is. No layer has free carriers. The defect has the lowest form that a search found near its site, from starts that were built by rule or proposed by learned potentials. It's named as it was built, and its bonds show what it became. Only a few of the added and near atoms have a hole. Most near ones were picked for a bond to an added atom or for the largest change of their potential in our DFT code, so they aren't typical. Each charge has the spin that a search for lower electronic states found in our DFT code, and keeps it with the hole. Of the charges that stayed at the defect, those given are up to three that HSE06 has lowest as the Fermi level crosses the gap of Si, with the one at its top, and the neutral one of a bare O vacancy. None under −4 was tried, and those over +4 only for some impurities and added protons. The defect's own images are removed by that model too, with static permittivities, and its cell is lined up with the clean stack at the far atoms. Each binding energy is calculated as a difference from the same line in a gas, and put on an absolute scale by the measured O 1s at 539.9 eV in H₂O (as given in Huang, J. Chem. Theory Comput., 20, 7990, 2024). A shift uses no measured value. The valence edge of Si is its bulk's, at the layer's middle in the clean stack, in each functional's own bands, and a crystal's includes spin–orbit coupling. Its distance from this cell's last filled level is our DFT code's, with r²SCAN's for PBEsol. A measurement from the Fermi level is higher by that level's height over the edge. Against measurements, this study's HSE06 values (r²SCAN's at metals) were off on average by 0.32 eV (28.4%) in 55 shifts of atoms at interfaces or defects (with the right sign in 50 of the 51 of 0.3 eV or more), 0.33 eV (12.1%) in 16 shifts between layers (with the right sign in 16 of the 16 of 0.3 eV or more) and 0.42 eV (42% of a typical shift of 1 eV) in 38 lines counted from another element's or from a metal's Fermi level. Our marks are 25% with nine right signs in ten for each of the first two groups, and 0.5 eV for the third. By those, the first misses. Without GeO₂'s values, whose miss led us to change Ge's PAW file, the first group was 0.29 eV (26.6%) off, and the first misses. 49 more measured values have no calculated one. A measured peak's assignment to a bonding is itself often inferred, and some were measured on another shell, as Ga's and Ge's 3d. Of the shifts in the first two groups, O's 12 were 0.50 eV (32.1%) off. As a test of the frozen core, HSE06's shifts between gas molecules were set against all-electron ΔSCF in PySCF: O 1s was, on average over 15 shifts, 0.02 eV (1%) off. Each value is one atom's, in one small model, and atoms of one bonding differ by a few tenths of an eV in a glass. The core is frozen but for the hole."}, {"for": ["25%: a dangling bond on Si, backed by two Si and one Ge (built at H104), 0.5 Å into the Si₀.₇₅Ge₀.₂₅ from interface 1: O103, 3.4 Å from the defect's centre, with bonds to two Si"], "about": "XPS binding energies by ΔSCF in VASP 6.6.1, with plane waves to 420 eV and PAW potentials, in the screened hybrid HSE06, the meta-GGA r²SCAN and the GGA PBEsol, each self-consistent. A binding energy is the total energy with one core electron taken from one atom, less the ground state's, with the atoms held. The valence electrons relax about the hole. The hole is spherical and has no spin, and the other core electrons are frozen, so there are no multiplets, spin–orbit splittings, satellites or widths. The structures were relaxed beforehand in our DFT code's HSE06. The runs have the one k-point (¼, ¼, ¼). The electron leaves the cell, and the hole's periodic images are removed by this study's own solution of Komsa and Pasquarello's model, with the layers' calculated optical permittivities. That leaves a lone hole at its nearest interface, with the thick layer on each side going on for ever, and with any layer of under 8.5 Å between them as it is. No layer has free carriers. The defect has the lowest form that a search found near its site, from starts that were built by rule or proposed by learned potentials. It's named as it was built, and its bonds show what it became. Only a few of the added and near atoms have a hole. Most near ones were picked for a bond to an added atom or for the largest change of their potential in our DFT code, so they aren't typical. Each charge has the spin that a search for lower electronic states found in our DFT code, and keeps it with the hole. Of the charges that stayed at the defect, those given are up to three that HSE06 has lowest as the Fermi level crosses the gap of Si₀.₇₅Ge₀.₂₅, with the one at its top, and the neutral one of a bare O vacancy. None under −4 was tried, and those over +4 only for some impurities and added protons. The defect's own images are removed by that model too, with static permittivities, and its cell is lined up with the clean stack at the far atoms. Each binding energy is calculated as a difference from the same line in a gas, and put on an absolute scale by the measured O 1s at 539.9 eV in H₂O (as given in Huang, J. Chem. Theory Comput., 20, 7990, 2024). A shift uses no measured value. The valence edge of Si₀.₇₅Ge₀.₂₅ is its bulk's, at the layer's middle in the clean stack, in each functional's own bands, and a crystal's includes spin–orbit coupling. Its distance from this cell's last filled level is our DFT code's, with r²SCAN's for PBEsol. A measurement from the Fermi level is higher by that level's height over the edge. Against measurements, this study's HSE06 values (r²SCAN's at metals) were off on average by 0.32 eV (28.4%) in 55 shifts of atoms at interfaces or defects (with the right sign in 50 of the 51 of 0.3 eV or more), 0.33 eV (12.1%) in 16 shifts between layers (with the right sign in 16 of the 16 of 0.3 eV or more) and 0.42 eV (42% of a typical shift of 1 eV) in 38 lines counted from another element's or from a metal's Fermi level. Our marks are 25% with nine right signs in ten for each of the first two groups, and 0.5 eV for the third. By those, the first misses. Without GeO₂'s values, whose miss led us to change Ge's PAW file, the first group was 0.29 eV (26.6%) off, and the first misses. 49 more measured values have no calculated one. A measured peak's assignment to a bonding is itself often inferred, and some were measured on another shell, as Ga's and Ge's 3d. Of the shifts in the first two groups, O's 12 were 0.50 eV (32.1%) off. As a test of the frozen core, HSE06's shifts between gas molecules were set against all-electron ΔSCF in PySCF: O 1s was, on average over 15 shifts, 0.02 eV (1%) off. Each value is one atom's, in one small model, and atoms of one bonding differ by a few tenths of an eV in a glass. The core is frozen but for the hole."}, {"for": ["50%: a dangling bond on Si, backed by two Si and one Ge (built at H104), 0.6 Å into the Si₀.₅Ge₀.₅ from interface 1: O103, 3.4 Å from the defect's centre, with bonds to two Si"], "about": "XPS binding energies by ΔSCF in VASP 6.6.1, with plane waves to 420 eV and PAW potentials, in the screened hybrid HSE06, the meta-GGA r²SCAN and the GGA PBEsol, each self-consistent. A binding energy is the total energy with one core electron taken from one atom, less the ground state's, with the atoms held. The valence electrons relax about the hole. The hole is spherical and has no spin, and the other core electrons are frozen, so there are no multiplets, spin–orbit splittings, satellites or widths. The structures were relaxed beforehand in our DFT code's HSE06. The runs have the one k-point (¼, ¼, ¼). The electron leaves the cell, and the hole's periodic images are removed by this study's own solution of Komsa and Pasquarello's model, with the layers' calculated optical permittivities. That leaves a lone hole at its nearest interface, with the thick layer on each side going on for ever, and with any layer of under 8.5 Å between them as it is. No layer has free carriers. The defect has the lowest form that a search found near its site, from starts that were built by rule or proposed by learned potentials. It's named as it was built, and its bonds show what it became. Only a few of the added and near atoms have a hole. Most near ones were picked for a bond to an added atom or for the largest change of their potential in our DFT code, so they aren't typical. Each charge has the spin that a search for lower electronic states found in our DFT code, and keeps it with the hole. Of the charges that stayed at the defect, those given are up to three that HSE06 has lowest as the Fermi level crosses the gap of Si₀.₅Ge₀.₅, with the one at its top, and the neutral one of a bare O vacancy. None under −4 was tried, and those over +4 only for some impurities and added protons. The defect's own images are removed by that model too, with static permittivities, and its cell is lined up with the clean stack at the far atoms. Each binding energy is calculated as a difference from the same line in a gas, and put on an absolute scale by the measured O 1s at 539.9 eV in H₂O (as given in Huang, J. Chem. Theory Comput., 20, 7990, 2024). A shift uses no measured value. The valence edge of Si₀.₅Ge₀.₅ is its bulk's, at the layer's middle in the clean stack, in each functional's own bands, and a crystal's includes spin–orbit coupling. Its distance from this cell's last filled level is our DFT code's, with r²SCAN's for PBEsol. A measurement from the Fermi level is higher by that level's height over the edge. Against measurements, this study's HSE06 values (r²SCAN's at metals) were off on average by 0.32 eV (28.4%) in 55 shifts of atoms at interfaces or defects (with the right sign in 50 of the 51 of 0.3 eV or more), 0.33 eV (12.1%) in 16 shifts between layers (with the right sign in 16 of the 16 of 0.3 eV or more) and 0.42 eV (42% of a typical shift of 1 eV) in 38 lines counted from another element's or from a metal's Fermi level. Our marks are 25% with nine right signs in ten for each of the first two groups, and 0.5 eV for the third. By those, the first misses. Without GeO₂'s values, whose miss led us to change Ge's PAW file, the first group was 0.29 eV (26.6%) off, and the first misses. 49 more measured values have no calculated one. A measured peak's assignment to a bonding is itself often inferred, and some were measured on another shell, as Ga's and Ge's 3d. Of the shifts in the first two groups, O's 12 were 0.50 eV (32.1%) off. As a test of the frozen core, HSE06's shifts between gas molecules were set against all-electron ΔSCF in PySCF: O 1s was, on average over 15 shifts, 0.02 eV (1%) off. Each value is one atom's, in one small model, and atoms of one bonding differ by a few tenths of an eV in a glass. The core is frozen but for the hole."}], "members": [{"member": "0%: a dangling bond on Si, backed by three Si (built at H104), 0.6 Å into the Si from interface 1: O103, 3.4 Å from the defect's centre, with bonds to two Si", "HSE06": -0.01, "r²SCAN": -0.02}, {"member": "25%: a dangling bond on Si, backed by two Si and one Ge (built at H104), 0.5 Å into the Si₀.₇₅Ge₀.₂₅ from interface 1: O103, 3.4 Å from the defect's centre, with bonds to two Si", "HSE06": -0.02, "r²SCAN": -0.03}, {"member": "50%: a dangling bond on Si, backed by two Si and one Ge (built at H104), 0.6 Å into the Si₀.₅Ge₀.₅ from interface 1: O103, 3.4 Å from the defect's centre, with bonds to two Si", "HSE06": -0.03, "r²SCAN": -0.05}], "agreement": {"margin": 0.1, "r²SCAN against HSE06": {"on_each_member's_sign": {"agree": 0, "disagree": 0, "too_close_to_tell": 3}, "on_each_pair's_order": {"agree": 0, "disagree": 0, "too_close_to_tell": 3}, "mean_difference": -0.0133, "mean_absolute_difference_as_percent_of_the_mean_size": null, "mean_absolute_difference_in_changes_between_members_as_percent_of_their_mean_size": null}}}]}